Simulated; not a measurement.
{"formula": "Hf4C3S", "space_group": "P6_3/mmc", "property": "optical response and colour of a metal", "method": {"name": "r²SCAN", "program": "dft", "known_error": "In our tests on 21 metals, its reflectance near 633 nm missed the measured one by 4 percentage points in the median, but by 19 to 28 in copper, TiN and AuAl₂, and in an earlier test by 38 in VN."}, "notes": ["The spectrum is that of independent particles, without local fields or spin–orbit coupling. The free electrons' damping isn't calculated, but taken as 0.1 eV. The transitions between bands are smeared by 0.1 eV, and their lifetimes, which would smooth peaks and dips, are left out.", "A reflectance is a flat surface's at normal incidence, and the colour is that of its mirror reflection in daylight. They and ε are means over polarisations. The film is free-standing and has that mean ε, and the sunlight is AM1.5G. The sphere is far smaller than the wavelength, and a value for a range is a mean over photon energy. The dip is the lowest clear local minimum from 390 to 750 nm, and its place is only rough.", "The lowest plasmon is taken as the first energy at which ε₁ rises through zero with an ε₂ under 2, or under 5 if that zero is sharp. The strongest peak of energy loss can lie far higher. Over 8 eV ε₁ often grazes zero, so the plasmon can be many eV wide, and another zero could have counted. Its energy hasn't been tested against measurement."], "values": {"unscreened_plasma_energy_of_free_electrons_eV": 2.73, "least_unscreened_plasma_energy_over_polarisations_eV": 2.53, "polarisation_of_plasmon_and_onset": "across c", "lowest_plasmon_eV": 21.5, "interband_onset_eV": null, "reflectance_percent": {"450 nm": 30, "550 nm": 41, "633 nm": 53, "650 nm": 55}, "permittivity_at_633_nm": {"ε1": -4.2, "ε2": 13}, "dip_in_reflectance": {"wavelength_nm": 490, "reflectance_percent": 29}, "interband_ε2": {"0.5 eV": 52, "0.75 eV": 36, "1 eV": 34, "1.25 eV": 31, "1.5 eV": 24, "2 eV": 12, "3 eV": 9.6, "5 eV": 8.5}, "plasmonic_quality_−ε1/ε2_at_633_nm": 0.32, "colour_CIELAB": {"L*": 71, "a*": 10, "b*": 14, "C*": 17}, "sunlight_absorbed_by_an_opaque_piece_percent": 48, "daylight_through_a_10_nm_film_percent": 46, "width_of_hyperbolic_range_eV": 0.0, "absorption_of_a_small_sphere_in_water_um2_per_um3": {"400 to 700 nm": 18, "700 to 1350 nm": 5.6}, "mean_interband_ε2_from_800_to_2500_nm": 35}, "structure": {"cell": {"a": 3.34, "c": 22.684}, "sites": [["Hf", "4e", 0, 0, 0.1686], ["Hf", "4f", "1/3", "2/3", 0.0561], ["C", "2a", 0, 0, 0], ["C", "4f", "1/3", "2/3", 0.6193], ["S", "2c", "1/3", "2/3", 0.25]], "relaxed_in": "r²SCAN", "starting_structure": "a calculated one from the Open Quantum Materials Database"}, "ground_state": {"method": "r²SCAN", "program": "dft", "energy_above_hull_meV_per_atom": 14, "magnetic_order": "none"}, "notes_on_the_results": {"notes": ["The free electrons' plasma energy is 2.73 eV (2.8 across c and 2.5 along c). The plasmon is given for light polarised across c, where the crystal conducts best. That polarisation's ε₁ first rises through zero at 0.86 eV, but with an ε₂ of 26 that is too damped to count as a plasmon. The lowest zero that is sharp, or has little loss, is the plasmon at 21.50 eV.", "Up to 8 eV, the mean ε₂ of the transitions between bands has a local peak of 14 at 3.3 eV. For light polarised across c, the ε₂ of the transitions between bands is already over 1 at 0.3 eV, the lowest energy that is looked at, so no onset is given. A clear window, in which it stays under 1 just above the plasmon, is looked for only where the plasmon lies under 5 eV.", "At 633 nm, by axis, ε is −2.4 + 11i across c and −7.9 + 18i along c. Depending on the polarisation, it reflects 49% across c and 62% along c, a contrast of 13 points.", "Between 0.5 and 5 eV, a small sphere of it in water absorbs with its most prominent peak at 2.33 eV, where its cross-section for each volume is 26 μm² per μm³ and ε is −3.5 + 6.9i for the polarisation that absorbs most. By 5 eV that cross-section has risen further, to 40. The sphere's plasmon needs ε₁ near −3.5 and a small ε₂.", "From 0.35 eV to 0.86 eV, ε₁ is negative for one polarisation and positive for another, and that is the widest of several such stretches. But to count as hyperbolic it has to be larger in size than ε₂ in both, and no such range is 0.05 eV wide. Within that stretch it comes nearest at 0.72 eV, where ε is −11 + 39i across c and 20 + 44i along c."]}, "run_times": {"this_property": ["r²SCAN single point with independent-particle optics (16 atoms, 338 k-points, 233 bands, k·p interpolation between the k-points): 3.6 min on 4 vCPUs (Intel Xeon)."]}}